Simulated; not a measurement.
{"formula": "Mn4Nb2O9", "space_group": "P-3c1", "property": "the electronic and static permittivities, Born charges and optical vibrations at Γ", "method": {"name": "the dielectric response, starting from the crystal as relaxed in revPBE+D3", "program": "our DFT code", "run_in": "revPBE+D3", "as_run": ["Our DFT code calculated the response to a field and the vibrations at Γ by perturbation theory in revPBE+D3, for the relaxed crystal, in its magnetic order."], "by_quantity": ["birefringence: revPBE+D3, of the electrons alone, at long wavelengths; in size", "refractive index: revPBE+D3, of the electrons alone, at long wavelengths"], "in_general": "Perturbation theory gives the electronic permittivity and, except in most magnets, the Born charges. Where it can't take the ground state's functional, another stands in. Harmonic vibrations give the ions' part. Against measurements, r²SCAN's electronic permittivity was typically 5% off (HSE06's 2%), at worst 31% high or 66% low, and the top frequency 3%. Across 120 crystals, r²SCAN's static permittivity was typically 4% off below 20, and 21% above. Our DFT code gives the electrons' response and force constants. A repeat uses VASP. Our own scripts take slopes where runs give only forces or Berry phases, impose symmetry and sum rules, find the modes, and apply Gonze and Lee's formulas."}, "notes": ["Our DFT code calculated the response to a field and the vibrations at Γ by perturbation theory in revPBE+D3, for the relaxed crystal, in its magnetic order."], "caution": "Some of these results are doubtful; see the notes after them.", "values": {"electronic_permittivity": 7.35, "static_permittivity": 24.1, "refractive_index": 2.711, "birefringence": 0.186, "lowest_optical_vibration_at_Γ_in_cm⁻¹": 58, "highest_vibration_at_Γ_without_the_longitudinal_shift_in_cm⁻¹": 697, "highest_vibration_at_Γ_with_the_longitudinal_shift_in_cm⁻¹": 697}, "structure": {"cell": {"a": 5.299, "c": 14.276}, "sites": [["Mn", "4d", "1/3", "2/3", 0.0165], ["Mn", "4d", "1/3", "2/3", 0.2956], ["Nb", "4c", 0, 0, 0.1405], ["O", "6f", 0.2809, 0, 0.25], ["O", "12g", 0.0198, 0.3362, 0.9153]], "relaxed_in": "revPBE+D3", "starting_structure": "a measured one from the Crystallography Open Database"}, "notes_on_the_results": {"notes": ["Electronic permittivity ε∞, with the ions held: 7.68 in the plane of a and b and 6.68 along c, with a mean of 7.35. Well below the gap and above the vibrations, the mean gives a refractive index of 2.711, and the birefringence is 0.186, with the lower index for a field along c.", "Born charges in e, as means over directions: Mn1 +2.75, Mn2 +2.45 (principal values +1.85, +2.75 and +2.75), Nb +5.89, O1 −2.54 (principal values −3.22, −2.72 and −1.69), O2 −2.43 (principal values −4.10, −1.82 and −1.36).", "Static permittivity, with the ions free and the cell held: 22.5 in the plane of a and b and 27.3 along c, with a mean of 24.1. Of the 16.7 that the ions add to the mean, 2.93 comes from the vibration at 237 cm⁻¹ (kinetic energy 69% O and 30% Nb), 2.60 from that at 224 cm⁻¹ (49% Mn and 47% O) and 2.04 from that at 111 cm⁻¹ (68% Mn, 19% Nb and 13% O). The lowest vibration that adds 0.1 or more is at 58 cm⁻¹ (41% Mn, 34% Nb and 24% O), and adds 0.54. The polar vibrations' mean frequency, weighted by what each adds and taken over inverse squares, is 172 cm⁻¹.", "Optical vibrations at Γ, without the longitudinal shift, run from 58 to 697 cm⁻¹, and number 87. The lowest one's kinetic energy is 41% Mn, 34% Nb and 24% O, and the highest one's 95% O. With the field that a long polar wave brings, the polar vibrations reach 686 cm⁻¹ at most, so the highest frequency is still the 697 of one that isn't polar."], "on_the_method": {"caveats": ["D3's coefficients change steeply with this crystal's size, which may have given it a false cell, energy, modulus or magnetic order."]}}, "run_times": {"this_calculation": ["Our DFT code, revPBE+D3 DFPT Γ-point phonons, permittivity and Born charges with their ground state (30 atoms, 50 k-points, 72-point k-mesh for the field's response in a reduced basis, spin-polarised): 39 min on 16 vCPUs (AMD EPYC)."]}}